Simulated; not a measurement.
{"formula": "Li6FeV3(PO4)6", "space_group": "P1", "property": "Bader charges", "method": {"name": "r²SCAN+U (U = 2.5 eV on Fe and 1 eV on V), with Bader's analysis of the density", "program": "our DFT code", "known_error": "In our tests on over 100 crystals, our DFT code's and VASP's mean charges of an element differed by 0.01 e in the median, and by about 0.3 e at most, in perchlorates, where our DFT code's match a calculation with all the electrons."}, "notes": ["Sites are numbered by element in the order of the structure's list, and are given only where an element's atoms differ by 0.05 e or more.", "A Bader charge is not an oxidation state: in a salt it's usually smaller, and in an alloy it also counts how the atoms share the space.", "Our own script averages the atoms' charges, and gives any maximum of the density on a bond between two like atoms of a non-metal or metalloid to those atoms.", "The remaining notes are on the crystal's structure and ground state.", "In our tests on oxides, the gap in r²SCAN with a U missed measured ones by 0.5 eV on average, and was about as often too wide as too narrow.", "r²SCAN+U can choose the wrong magnetic order, or give one to a crystal that really has none."], "caution": "The crystal's structure or ground state is in some doubt; see the notes after the results.", "values": {"mean_charges_e": {"Li": 0.92, "Fe": 2.06, "V": 2.07, "P": 3.89, "O": -1.55}, "charges_of_unlike_sites_e": {"O1": -1.56, "O2": -1.55, "O3": -1.54, "O4": -1.53, "O5": -1.54, "O6": -1.55, "O7": -1.57, "O8": -1.57, "O9": -1.54, "O10": -1.55, "O11": -1.53, "O12": -1.53, "O13": -1.55, "O14": -1.56, "O15": -1.55, "O16": -1.52, "O17": -1.55, "O18": -1.54, "O19": -1.57, "O20": -1.57, "O21": -1.53, "O22": -1.55, "O23": -1.52, "O24": -1.54}, "mean_basin_volumes_Å3": {"Li": 3.5, "Fe": 7.6, "V": 8.0, "P": 2.8, "O": 15.6}}, "structure": {"cell": {"a": 8.423, "b": 8.448, "c": 8.575, "alpha": 119.05, "beta": 90.54, "gamma": 118.42}, "sites": [["Li", "1a", 0, 0, 0], ["Li", "1a", 0.0293, 0.3629, 0.9228], ["Li", "1a", 0.1087, 0.7518, 0.3614], ["Li", "1a", 0.4887, 0.0088, 0.2517], ["Li", "1a", 0.5684, 0.3976, 0.6906], ["Li", "1a", 0.6003, 0.7592, 0.6158], ["Fe", "1a", 0.9452, 0.5922, 0.6681], ["V", "1a", 0.1608, 0.1621, 0.4488], ["V", "1a", 0.4349, 0.5966, 0.1658], ["V", "1a", 0.6539, 0.1661, 0.9427], ["P", "1a", 0.0434, 0.3711, 0.2565], ["P", "1a", 0.253, 0.1043, 0.7836], ["P", "1a", 0.3425, 0.6533, 0.8301], ["P", "1a", 0.5526, 0.3885, 0.3575], ["P", "1a", 0.7477, 0.0971, 0.5478], ["P", "1a", 0.8472, 0.6622, 0.0654], ["O", "1a", 0.0352, 0.8513, 0.2229], ["O", "1a", 0.1224, 0.9147, 0.802], ["O", "1a", 0.1178, 0.2502, 0.2838], ["O", "1a", 0.1334, 0.58, 0.7887], ["O", "1a", 0.1844, 0.0297, 0.5782], ["O", "1a", 0.1893, 0.5453, 0.2245], ["O", "1a", 0.2366, 0.2931, 0.9231], ["O", "1a", 0.3595, 0.4647, 0.6916], ["O", "1a", 0.4081, 0.7274, 0.0356], ["O", "1a", 0.4057, 0.2136, 0.3886], ["O", "1a", 0.4614, 0.1754, 0.821], ["O", "1a", 0.4784, 0.5108, 0.332], ["O", "1a", 0.475, 0.8436, 0.8134], ["O", "1a", 0.5599, 0.9073, 0.3903], ["O", "1a", 0.6006, 0.2582, 0.1908], ["O", "1a", 0.6742, 0.6471, 0.1232], ["O", "1a", 0.7193, 0.5702, 0.5438], ["O", "1a", 0.7464, 0.299, 0.6024], ["O", "1a", 0.7537, 0.0728, 0.7157], ["O", "1a", 0.8415, 0.6863, 0.8977], ["O", "1a", 0.848, 0.4594, 0.0101], ["O", "1a", 0.8764, 0.1893, 0.0711], ["O", "1a", 0.9208, 0.1116, 0.4901], ["O", "1a", 0.996, 0.5031, 0.4235]], "relaxed_in": "r²SCAN+U (U = 2.5 eV on Fe and 1 eV on V)", "starting_structure": "a calculated one from the Alexandria database"}, "ground_state": {"method": "r²SCAN+U", "program": "our DFT code", "energy_above_hull_meV_per_atom": 25, "magnetic_order": "ferrimagnetic", "kind_of_order_is_decided_in_this_method": false}, "notes_on_the_results": {"notes": ["The remaining notes are on the crystal's structure and ground state.", "The magnetic order is undecided, since the lowest states are too close to rank with confidence.", "The gap depends on the order: in r²SCAN+U and on the same k-points, another state, with opposed spins and no net moment, has a gap that is 0.09 eV wider."]}, "run_times": {"this_property": ["Our DFT code, r²SCAN+U single point with Bader charges (40 atoms, 120 k-points, spin-polarised): 7.8 min on 16 vCPUs (Intel Xeon)."]}}